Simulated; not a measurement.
{"title": "Be in place of In, by its depth in H-covered InP(001)-2×2", "sort": "surface segregation", "process": "epitaxy on InP from the vapour, or its doping, pretreatment or contamination", "equation": "Be (deep) + In (shallow) → Be (shallow) + In (deep)", "surface": "H-covered InP(001)-2×2: rows of P dimers. One atom of each dimer bears H.", "series": [{"series": "surface segregation, as the dopant changes (its sublattice: cation sites; crystal: InP; face: (001)-2×2; cover: H)", "what_changes": "the dopant", "here": "Be"}, {"series": "surface segregation, as the crystal changes (dopant: Be; its sublattice: cation sites; face: (001)-2×2; cover: H)", "what_changes": "the crystal", "here": "InP"}], "method": {"slab": "The slab has 15 atomic layers, and was built at the bulk's r²SCAN+rVV10 lattice constants. Its lowest two layers are held, as is the underside's ending of H on three dangling bonds in four. The top's reconstruction and cover were chosen, and weren't tested against others. The dopant was relaxed from the lattice's sites. No other form, such as an interstitial, was searched for. For this record DFT relaxed all but the 28 held atoms of the slab's 136 (BeIn₅₅P₆₄H₁₆), in a periodic cell of 11.77 by 11.77 Å at 90° (1.39 nm²) that is 35 Å high.", "dft": "Plane-wave PAW DFT in our DFT code, with a cutoff of 510 eV (around which the plane waves fade out), a 2×2 mesh of k-points shifted from Γ by 0.5 and 0.5 of a step, Gaussian smearing of 0.02 eV and a dipole correction. Structures were converged on r²SCAN+rVV10's own forces, to 0.03 eV/Å unless a doubt says otherwise, by our optimiser, in which a learned potential only chooses the next point. Each energy is then a single point with a search for lower electronic states, magnetic ones included. The values in HSE06-D3(BJ), rev-vdW-DF2 and RPBE are such single points on r²SCAN+rVV10's structures, and not those methods' own minima or saddles. RPBE has no dispersion term, so can put a state that dispersion binds, as it does a large adsorbed molecule, far too high.", "search": "Each slab was relaxed by DFT from the built lattice, with no search for rebuilt forms, so a lower form may exist.", "warnings": "The optimiser's points go through the program's interface for dynamics, which can warn of a trajectory's energy whenever the search jumps to an unrelated structure. A real change of electronic state at a given structure shows against its single point, and is then listed as a doubt."}, "known_errors": ["This sort of step missed our check against measurements. Against 6 measured segregation enthalpies on Si(001) and Ge(001), r²SCAN+rVV10 was off by 0.29 eV on average (53% of their mean size), and too low in 4. On the same structures the error was 0.30 eV (53%) in HSE06-D3(BJ), 0.26 eV (47%) in rev-vdW-DF2, 0.28 eV (51%) in RPBE. Of 9 differences over 0.3 eV between those cases, r²SCAN+rVV10 had the right sign in 8, and was off by 0.39 eV (72%) on average. The references are all one laboratory's, from growth that may not have reached equilibrium, and no compound was checked.", "On our structures, mostly of non-metals, VASP's single points repeated 133 of r²SCAN+rVV10's barriers to 0.008 eV on average (1% of their mean size), and 159 reaction energies to 0.012 eV (1%). A finer k-mesh moved such values by under 0.01 eV on average (under 1%), and by 0.17 eV at most.", "Segregation energies can depend more on the k-mesh than that average, where the dopant gives a carrier. A dopant can also give its carrier to the surface's own states, and its energy then needn't have levelled off by the deep reference's layer.", "Energies are electronic ones, extrapolated to no smearing, with no zero-point, thermal or entropy terms and no spin–orbit coupling. They hold for this slab and coverage, and the slab's size wasn't varied for this case."], "doubts": ["Some of these results are doubtful; see the notes after them."], "values": [{"quantity": "segregation energy to the second atomic layer", "definition": "The neutral slab's energy with the Be atom there, less that with it in the tenth atomic layer, so it's negative where the shallower site is favoured. There is one Be atom to 139 Å² of the face, so neither state is the dilute bulk's. Where a layer has several such sites, the lowest counts. A state whose carrier was spread out was also relaxed from the structure and moments of one in which it's trapped.", "eV": {"r²SCAN+rVV10": 0.03, "HSE06-D3(BJ)": -0.2, "rev-vdW-DF2": 0.22, "RPBE": 0.15}, "agreement": "The slab's 3 methods with dispersion disagree on the sign, and span 0.42 eV."}, {"quantity": "segregation energy to the fourth atomic layer", "definition": "As for the value before, at this site.", "eV": {"r²SCAN+rVV10": -0.38, "HSE06-D3(BJ)": -0.41, "rev-vdW-DF2": -0.38, "RPBE": -0.44}, "agreement": "The slab's 3 methods with dispersion agree on the sign, and span 0.03 eV, or 8% of r²SCAN+rVV10's value. RPBE, without dispersion, has the same sign as r²SCAN+rVV10."}, {"quantity": "segregation energy to the sixth atomic layer", "definition": "As for the value before, at this site.", "eV": {"r²SCAN+rVV10": -0.04, "HSE06-D3(BJ)": -0.04, "rev-vdW-DF2": -0.06, "RPBE": -0.09}, "agreement": "The slab's 3 methods with dispersion agree on the sign, and span 0.02 eV. RPBE, without dispersion, has the same sign as r²SCAN+rVV10."}, {"quantity": "segregation energy to the eighth atomic layer", "definition": "As for the value before, at this site.", "eV": {"r²SCAN+rVV10": -0.09, "HSE06-D3(BJ)": -0.1, "rev-vdW-DF2": -0.1, "RPBE": -0.1}, "agreement": "The slab's 3 methods with dispersion agree on the sign, and span 0.01 eV. RPBE, without dispersion, has the same sign as r²SCAN+rVV10."}], "notes": ["HSE06-D3(BJ)'s values are less sure, since the program warned of the state “Be in the fourth atomic layer”, the state “Be in the sixth atomic layer” and the state “Be in the tenth atomic layer” (excitonic instability).", "In HSE06-D3(BJ) the total moment of 4 of the states doesn't fit the number of electrons, since levels are partly filled over the k-points. A state with a gap may lie lower in that method."], "states": {"about": "All of these are r²SCAN+rVV10's, unless a key names another method. An atom's number is its place in the cell, and a bonded neighbour is any atom within about 1.3 times the sum of the covalent radii, which at a saddle can be a mere contact. Bader's charges are left out where their basins were doubtful, and on a slab with covalent bonds between like atoms, where their signs can mislead. Löwdin's are on another scale, and are too positive by the electrons that their orbitals miss, as their mean shows. Atoms' moments are Hirshfeld's. A slab's gap and edges are those of the whole thin slab at its k-points, surface states and underside included, so they aren't the material's own. Those points omit Γ, so they can overstate even the slab's gap, and serve only to compare states. The dipole is the whole cell's, and is positive where its positive end is on top.", "each": [{"state": "Be in the second atomic layer", "formula": "BeIn₅₅P₆₄H₁₆", "forms_relaxed_by_dft": 1, "bonded_neighbours_Å": {"Be12": "P19 2.18, P4 2.23, P1 2.24, P18 2.32"}, "loewdin_charges_e": {"Be12": 1.37, "mean of all atoms": 0.03}, "moments_muB": {"cell": 1.0, "P1": 0.61}, "gap_eV": {"r²SCAN+rVV10": 0.43, "HSE06-D3(BJ)": 0.87}, "band_edges_from_the_vacuum_eV": {"r²SCAN+rVV10": {"highest_filled": -5.01, "lowest_empty": -4.58}, "HSE06-D3(BJ)": {"highest_filled": -5.25, "lowest_empty": -4.38}}, "dipole_e_Å": -0.07, "positions_Å": "P1 4.04 2.35 26.87; P4 6.62 5.01 27.00; Be12 5.81 3.27 25.86; P18 7.26 1.70 24.96; P19 4.57 4.32 24.40"}, {"state": "Be in the fourth atomic layer", "formula": "BeIn₅₅P₆₄H₁₆", "forms_relaxed_by_dft": 3, "bonded_neighbours_Å": {"Be30": "P19 2.19, P22 2.19, P36 2.21, P37 2.23"}, "loewdin_charges_e": {"Be30": 1.38, "mean of all atoms": 0.03}, "gap_eV": {"r²SCAN+rVV10": 0.0, "HSE06-D3(BJ)": 0.0}, "dipole_e_Å": -0.07, "positions_Å": "P19 4.64 4.63 24.10; P22 7.23 7.22 24.10; Be30 5.94 5.92 22.89; P36 7.28 4.58 21.75; P37 4.58 7.28 21.78"}, {"state": "Be in the sixth atomic layer", "formula": "BeIn₅₅P₆₄H₁₆", "forms_relaxed_by_dft": 2, "bonded_neighbours_Å": {"Be44": "P50 2.22, P36 2.25, P33 2.25, P51 2.26"}, "loewdin_charges_e": {"Be44": 1.37, "mean of all atoms": 0.03}, "moments_muB": {"cell": -0.01}, "gap_eV": {"r²SCAN+rVV10": 0.0, "HSE06-D3(BJ)": 0.0}, "dipole_e_Å": -0.11, "positions_Å": "P33 4.70 1.61 21.41; P36 7.30 4.21 21.38; Be44 5.97 2.94 20.10; P50 7.22 1.69 18.76; P51 4.62 4.29 18.89"}, {"state": "Be in the eighth atomic layer", "formula": "BeIn₅₅P₆₄H₁₆", "forms_relaxed_by_dft": 3, "bonded_neighbours_Å": {"Be60": "P52 2.23, P68 2.23, P50 2.24, P66 2.24"}, "loewdin_charges_e": {"Be60": 1.38, "mean of all atoms": 0.03}, "moments_muB": {"cell": 0.02}, "gap_eV": {"r²SCAN+rVV10": 0.0, "HSE06-D3(BJ)": 0.0}, "dipole_e_Å": -0.12, "positions_Å": "P50 7.56 1.68 18.39; P52 10.16 4.28 18.39; Be60 8.86 2.98 17.12; P66 10.18 1.67 15.88; P68 7.55 4.29 15.88"}, {"state": "Be in the tenth atomic layer", "formula": "BeIn₅₅P₆₄H₁₆", "forms_relaxed_by_dft": 2, "bonded_neighbours_Å": {"Be76": "P83 2.24, P65 2.25, P68 2.25, P82 2.25"}, "loewdin_charges_e": {"Be76": 1.37, "mean of all atoms": 0.03}, "moments_muB": {"cell": 0.14}, "gap_eV": {"r²SCAN+rVV10": 0.0, "HSE06-D3(BJ)": 0.0}, "dipole_e_Å": -0.11, "positions_Å": "P65 4.60 1.69 15.50; P68 7.20 4.29 15.50; Be76 5.91 2.98 14.21; P82 7.22 1.67 12.93; P83 4.63 4.29 12.93"}]}, "notes_on_the_results": {"doubts": ["In the deep reference the dopant's carrier is spread out, while with the dopant in some shallower sites it's trapped on one other atom. Those values include that trapping, which a hybrid tends to favour.", "In at least one state a carrier lies partly on the slab's held underside, so the energies may differ from a thick crystal's."]}, "run_times": ["r²SCAN+rVV10 relaxation in our DFT code, with the learned potential PET-MAD choosing the steps, 11 runs (136 atoms): 410 to 1,207 s each on 32 vCPUs (AMD EPYC, Intel Xeon).", "r²SCAN+rVV10 single point in our DFT code, with a search for lower electronic states, 11 runs (136 atoms): 207 to 2,190 s each on 32 vCPUs (AMD EPYC, AMD EPYC 9755, Intel Xeon).", "rev-vdW-DF2 single point in our DFT code, with a search for lower electronic states, 5 runs (136 atoms): 184 to 700 s each on 32 vCPUs (AMD EPYC, Intel Xeon).", "RPBE single point in our DFT code, with a search for lower electronic states, 5 runs (136 atoms): 127 to 537 s each on 32 vCPUs (AMD EPYC, Intel Xeon).", "HSE06-D3(BJ) single point in our DFT code, with a search for lower electronic states, 5 runs (136 atoms): 32 to 61 s each on one H100."]}